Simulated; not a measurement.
{"formula": "CdV2O6", "space_group": "C2/m", "property": "point defect", "of": {"defect": "F on O's site", "site": ["O", "4i", 0.3338, 0, 0.8706]}, "method": {"name": "HSE06 supercell at one k-point, with the atoms held where r²SCAN left them after a search in PBEsol, and corrected for its size", "program": "VASP 6.6.1, with our DFT code for the band gap and the permittivities, and pydefect 0.10.1 for the correction"}, "notes": ["Only the nearest neighbours are listed, so longer bonds may be left out.", "In such a compound of V, HSE06's gap may be too wide as well as too narrow, and the levels' depths err with it.", "The remaining notes are on the crystal's structure and ground state.", "In our tests on thirteen oxides of pentavalent V, the gap in r²SCAN was from 13% narrower than the measured one to 30% wider, and more often wider."], "caution": "Some of these results are doubtful; see the notes after them.", "values": {"host_band_gap_eV": 3.69, "stable_charges": [1, 0], "further_charges_may_be_stable": true, "transition_levels": [{"charges": "+1/0", "above_valence_band_eV": 2.03, "below_conduction_band_eV": 1.66}]}, "structure": {"cell": {"a": 9.403, "b": 3.538, "c": 6.979, "beta": 112.48}, "sites": [["Cd", "2a", 0, 0, 0], ["V", "4i", 0.1863, 0, 0.6398], ["O", "4i", 0.0298, 0, 0.6976], ["O", "4i", 0.3051, 0, 0.4361], ["O", "4i", 0.3338, 0, 0.8706]], "relaxed_in": "r²SCAN", "starting_structure": "a measured one from the Crystallography Open Database"}, "ground_state": {"method": "r²SCAN", "program": "our DFT code", "energy_above_hull_meV_per_atom": 0, "magnetic_order": "none"}, "notes_on_the_results": {"notes": ["Charges from +1 to −1 were calculated, in a supercell of 72 atoms whose images lie 9.9 Å apart. There, at one mean-value k-point, away from Γ, VASP relaxed eleven defect structures with PBEsol, and then, with r²SCAN, the best at each charge that the defect held. A relaxation stops, often at its first step in the second functional, once it is predicted to gain under 4 meV more in the first or 8 meV in the second, and that gain is counted. One that runs out of steps may have up to 50 meV left. The size correction (after Kumagai and Oba) uses a static permittivity of 9 to 27 by axis. Of three sites it is on the one that is lowest at a charge of +1, by 0.08 and 0.25 eV in PBEsol. Its other charges were started only there, and on another site its levels may differ.", "VASP then ran HSE06 on three of the defect's structures and on the perfect cell, with the atoms held. Those are the states that were stable in r²SCAN or might become so, and the hybrid hasn't tested any other charge. The valence-band top is the perfect cell's highest level, moved by r²SCAN's step from its k-point to the true top, and the gap of 3.7 eV is HSE06's by our DFT code.", "As the Fermi level rises through the gap, the defect's charge goes from +1 to 0. (+1/0) lies 2.03 eV above the valence-band top and 1.66 eV below the conduction-band bottom. No negative state was found to be stable in the gap.", "Counting from the valence-band top, the study from r²SCAN's energies, in the same gap, has (+1/0) at 2.36 eV.", "At a charge of +1, it has 1 V at 2.00 Å and 2 Cd at 2.33 Å, where O had 1 V at 1.68 Å and 2 Cd at 2.30 Å. At a charge of 0, with one unpaired electron and 78% of the atoms' spin on one V, it has 1 V at 1.99 Å and 2 Cd at 2.31 Å, where O had 1 V at 1.68 Å and 2 Cd at 2.30 Å.", "At a charge of 0, HSE06 leaves a force of 0.7 eV/Å, net of any in the perfect cell, on an atom, so that state might gain up to some tenths of an eV by relaxing.", "At a charge of −1 the extra electrons spread widely from each of the search's usual starting structures that settled in PBEsol, whose conduction band lies too low. So three distorted starting structures were relaxed again at a k-point where that band lies 0.08 eV higher. None gave a settled structure with those electrons localised in the gap. A DX centre isn't ruled out.", "Another form of this crystal is 1 meV per atom lower, so this one may be unstable to a distortion that this supercell can't hold."], "on_the_method": {"known_error": "Twenty donors' levels were 0.13 eV from measured ones on average, but the eight deeper than 0.1 eV were 0.3 off and the worst 1.2."}}, "run_times": {"this_property": ["Our DFT code, r²SCAN single point (9 atoms, 100 k-points): 6 s on 4 vCPUs (Intel Xeon 6975P-C).", "Our DFT code, HSE06 single point with band energies (9 atoms, 100 k-points, bands at 6 k-points): 36 s on 16 vCPUs (AMD EPYC).", "Our DFT code, r²SCAN single point with band energies (9 atoms, 225 k-points, bands at 4 k-points): 15 s on 4 vCPUs (Intel Xeon Platinum 8259CL).", "Our DFT code, r²SCAN DFPT Γ-point phonons, permittivity and Born charges with their ground state (9 atoms, 144 k-points, further k-points of its own for the field's response): 14 s on 16 vCPUs (AMD EPYC).", "pydefect, finite-size charge corrections, 14 runs: 2 to 3 s each on 4 vCPUs (AMD EPYC), summing to 31 s.", "Its runs, timed or not, include those on the perfect crystal, and the semilocal search for the defect's structures."]}}